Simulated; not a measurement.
{"formula": "Eu2Mn5Al12", "space_group": "R-3m", "property": "Mössbauer parameters", "of": {"nucleus": "151Eu"}, "method": {"name": "r²SCAN", "program": "dft", "known_error": "In our tests its isomer shifts missed 26 measured ones by 1.3 mm/s on average, of a range of 14."}, "notes": ["The parameters are for atoms at rest. Velocities are for the γ ray of 21.54 keV. The coupling is eQVzz, for the ground level's tabulated quadrupole moment Q of +903 mb (Stone, IAEA, INDC(NDS)-0833, 2021).", "The isomer shift is against EuF₃, from the density at the nucleus by a straight line that is fitted to the measured shifts of 26 sites. It spreads the shifts of Eu(II) about half as widely again as they are measured. For Eu(III) it has held only in oxides and a fluoride. Beside Cl and Br, r²SCAN left that ion partly divalent, and its shift 4 mm/s too low. We haven't compared this nucleus's calculated couplings with measured ones.", "Spin–orbit coupling is left out, which can move the gradients at and beside Eu. In our tests it moved some heavy elements' by next to nothing, and Bi's in Bi₂Se₃ by over half.", "The gradients are those of the magnetic state, whose order, uneven filling of the orbitals or slight distortion can give a site a gradient or an asymmetry that the structure's symmetry forbids.", "In a metal, Eu that is really trivalent or of intermediate valence can come out too nearly divalent, with a shift that is several mm/s too low.", "A range runs over a site's atoms, which the magnetic state makes differ.", "The remaining notes are on the crystal's structure and ground state.", "r²SCAN puts Eu's filled 4f levels too high, which narrows the gap of a compound of divalent Eu or closes it, and its volume can be 5% too small.", "r²SCAN can give a metal moments that are too large, or that the real one lacks, and can choose the wrong order."], "caution": "The crystal's structure or ground state is in some doubt; see the notes after the results.", "values": {"sites": {"Eu": {"isomer_shift_mm_per_s": {"from": -7.8, "to": -7.4}, "quadrupole_coupling_mm_per_s": {"from": -5.46, "to": -1.13}, "Vzz_1e21_V_per_m2": {"from": -4.35, "to": -0.9}, "asymmetry": 0, "Vzz_axis": "along c (towards a neighbouring Mn)"}}}, "structure": {"cell": {"a": 9.122, "c": 13.348}, "sites": [["Eu", "6c", 0, 0, 0.3459], ["Mn", "6c", 0, 0, 0.0989], ["Mn", "9d", 0.5, 0, 0.5], ["Al", "18f", 0.285, 0, 0], ["Al", "18h", 0.1574, 0.8426, 0.1827]], "relaxed_in": "r²SCAN", "starting_structure": "a calculated one from the Materials Project"}, "ground_state": {"method": "r²SCAN", "program": "dft", "energy_above_hull_meV_per_atom": 19, "magnetic_order": "ferrimagnetic", "kind_of_order_is_decided_in_this_method": false}, "notes_on_the_results": {"notes": ["No hyperfine field is given, since in our tests at Eu and Gd its contact part was 3 to 8 times the whole measured field.", "The remaining notes are on the crystal's structure and ground state.", "The magnetic order is undecided, since the lowest states are too close to rank with confidence.", "In its magnetic order, a distortion shifts atoms by up to 0.08 Å, which is averaged out in the structure that is given."]}, "run_times": {"this_property": ["r²SCAN single point with electric field gradients, 2 runs (19 atoms, spin-polarised): 75 s (7×7×7 k-mesh) and 1.8 min (9×9×9 k-mesh) on 16 vCPUs (AMD EPYC)."]}}